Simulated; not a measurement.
{"property": "charge levels of a point defect", "host": "wurtzite BeO", "formula": "BeO", "space_group": "P6_3mc", "defect": "an interstitial H", "symbol": "H_i", "method": "The defects' values and the gaps are calculated by DFT, and not measured. The main ones are the hybrid HSE06's, with PBE0's and r²SCAN's beside them where those were obtained. The program is the DFT code, a plane-wave PAW code, at 420 eV, with one mean-value k-point in each supercell. In every functional the cell is held at r²SCAN's lattice, and the host's sites and the distances between them are r²SCAN's. At each charge r²SCAN relaxed many starts in the small cell (sites, bonds made or broken, spins and random moves), and the best of those in the main cell. HSE06 then relaxed the best few at the charges that might be stable, with further starts where a carrier might settle on one atom. PBE0, whose gap is wider, relaxed HSE06's lowest states again. Charged cells have Kumagai and Oba's correction (Phys. Rev. B 89, 195205), by our own code, with the static permittivity. Band edges are the perfect crystal's in the same functional, a hybrid's from a coarse mesh plus r²SCAN's change to a fine one, and they aren't shifted to the measured gap. As a check of the size, r²SCAN's lowest structures were relaxed again in the large cell. There is no spin–orbit coupling, dispersion term or vibrational energy. Each run's spin is collinear and fixed. Open shells with no net spin were tried only on dangling bonds in a covalent crystal, or where some moments had turned over by themselves. Holes on separate anions were mostly tried only with parallel spins, so their net spin is undecided.", "known_error": "Against 60 measured levels of pairs, most of them in Si and none a deep one in an oxide, this method's HSE06 missed by 0.09 eV on average and by at most 0.42, so close levels or spins may be in the wrong order, and 14 of the 60 came out metastable or at or beyond a band's edge. Against 18 measured binding energies HSE06 missed by 0.21 eV on average and by at most 0.74, nearly always binding too strongly. Other functionals' values weren't checked against measurements. Levels in wide-gap oxides and nitrides are probably less sure, since they move with the share of exact exchange. The large cell moved about 95% of r²SCAN's levels and bindings by 0.09 eV or less, though it tends to move a layered host's further. Searching 61 defects again, with three times the random moves, found a lower state in HSE06 for 5 of them, by 0.2 to 0.5 eV, and at 7 of 183 stable charges.", "definitions": "Each charge has the lowest sites, shape and spin that were found for it, so a level may join states on unlike sites. Levels are thermodynamic. Stable charges, structures and unlabelled values are HSE06's. A level at or just beyond an edge is of a localised state, and may lie inside the real gap, above all where HSE06's is too narrow. Another functional's values are for the same charges, from its own valence band, and may lie outside its own gap. They're left out where no such state was obtained in it, or its lowest isn't counted. A state isn't counted if a carrier has over 30% of its weight spread on the far half of the atoms, so shallow, hydrogen-like levels are missing, and such a donor or acceptor shows as charged across the gap. Nor is one in which the host breaks down at an extreme charge, by joining its anions with more holes than the parts bring or by further atoms leaving their sites, though most that have a milder charge's shape do count, as do most pairs with v_O at +2. Such states weren't searched in full. A state's energy is its cell's less the perfect cell's, with its electrons exchanged at the valence band's top and no reservoir for its atoms. Its nearest atoms are in Å from its middle. An atom's moment is the spin in its share of the cell, which can be a neighbour's dangling bond's. A small v is a vacancy.", "band_gap_eV": {"HSE06": 9.58, "PBE0": 10.33, "r2SCAN": 8.55}, "stable_charges_in_HSE06": [1, -1], "charge_transition_levels": [{"transition": "(+1/-1)", "above_valence_band_eV": {"HSE06": 5.51, "PBE0": 5.89, "r2SCAN": 4.66, "r2SCAN_in_the_large_cell": 4.66}, "below_conduction_band_in_HSE06_eV": 4.07}], "levels_of_metastable_charges_between": [{"transition": "(+1/0)", "above_valence_band_eV": {"HSE06": 6.24, "r2SCAN": 5.29}, "below_conduction_band_in_HSE06_eV": 3.33}, {"transition": "(0/-1)", "above_valence_band_eV": {"HSE06": 4.77, "r2SCAN": 4.04}, "below_conduction_band_in_HSE06_eV": 4.81}], "states": [{"method": "HSE06", "charge": 1, "stable_for_fermi_levels_eV": [0.0, 5.51], "net_spin_μB": 0, "structure": "One H lies between the sites, with 1 O at 0.95 Å. Of the host's other atoms, these have drawn together: Be–Be from 2.68 to 2.15 Å, O–Be from 2.72 to 1.71 Å, Be–Be from 2.68 to 2.15 Å and Be–Be from 2.68 to 2.16 Å. Of the host's other atoms, these have drawn apart: Be–O from 1.65 to 2.75 Å.", "energy_eV": {"HSE06": -17.926}, "of_which_Kumagai_Oba_correction_eV": 0.251, "nearest_atoms": ["H 0.00 0.00 0.00", "O 0.00 0.00 0.95", "Be 0.00 0.00 -1.79", "Be 1.41 0.82 1.36", "Be -1.41 0.81 1.36", "Be 0.00 -1.63 1.36", "O 1.35 0.78 -1.48", "O -1.35 0.78 -1.48", "O 0.00 -1.56 -1.48"], "next_state_found": {"method": "HSE06", "higher_by_eV": {"HSE06": 0.46}, "net_spin_μB": 0, "structure": "One H lies between the sites, with 1 O at 0.98 Å."}}, {"method": "HSE06", "charge": 0, "stable_for_fermi_levels_eV": null, "net_spin_μB": 1, "structure": "One H lies between the sites, with 3 Be at 1.69 Å and 6 O at 1.89 to 2.01 Å. Its largest moments, in μB, are 0.59 on H.", "energy_eV": {"HSE06": -11.685}, "of_which_Kumagai_Oba_correction_eV": 0}, {"method": "HSE06", "charge": -1, "stable_for_fermi_levels_eV": [5.51, 9.58], "net_spin_μB": 0, "structure": "One H lies between the sites, with 3 Be at 1.43 Å.", "energy_eV": {"HSE06": -6.916}, "of_which_Kumagai_Oba_correction_eV": 0.229, "nearest_atoms": ["H 0.00 0.00 0.00", "Be -1.16 0.67 -0.48", "Be 1.16 0.67 -0.48", "Be 0.00 -1.34 -0.48", "O 1.39 0.80 1.20", "O -1.39 0.80 1.21", "O 0.00 -1.60 1.21", "O 0.00 1.67 -1.16", "O 1.45 -0.84 -1.16", "O -1.45 -0.84 -1.16", "Be 0.00 1.55 1.68", "Be -1.34 -0.78 1.68", "Be 1.34 -0.78 1.68"]}], "search": {"charges_tried": [-7, -6, -5, -4, -3, -2, -1, 0, 1], "r2SCAN_relaxations_in_the_small_cell": 624, "r2SCAN_relaxations_in_the_main_cell": 62, "HSE06_relaxations": 24}, "host_crystal": {"lattice": "relaxed in r²SCAN", "primitive_cell_Å": ["2.6903 0.0000 0.0000", "-1.3452 2.3299 0.0000", "0.0000 0.0000 4.3696"], "atoms_Å": ["Be 0.0000 1.5532 0.0005", "Be 1.3452 0.7766 2.1854", "O 0.0000 1.5532 1.6512", "O 1.3452 0.7766 3.8360"], "static_permittivity_in_r2SCAN_xx_yy_zz": [6.7, 6.7, 7.5], "supercells": {"small": {"atoms": 104, "nearest_image_Å": 9.7}, "main": {"atoms": 224, "nearest_image_Å": 12.5, "matrix": [[-3, -5, 1], [-5, -3, -1], [4, 1, -2]], "k_point": [0.105, -0.188, -0.333]}, "large": {"atoms": 456, "nearest_image_Å": 16}}}, "notes_on_the_results": {"notes_with_values_in_HSE06_unless_they_name_another_method": ["As the cell gives it, H_i would also take the charge -3 within 0.3 eV of the conduction band. That isn't counted, as those electrons may be the host's own, and so may those of any level as near to that band."]}, "run_times": ["search of many r²SCAN relaxations, four at a time, in the small cell, 9 runs (105 atoms): 459 to 1,580 s each on 16 vCPUs (AMD EPYC).", "r²SCAN relaxation, in the main cell, 63 runs: 31 to 273 s each on 8 vCPUs (AMD EPYC).", "HSE06 band edges, in the primitive cell (4 atoms): 8 s on 32 vCPUs (AMD EPYC).", "r²SCAN band edges, in the primitive cell, 2 runs (4 atoms): 6 to 8 s each on 32 vCPUs (AMD EPYC).", "HSE06 relaxation, in the main cell, 25 runs: 5 to 19 s each on one H100.", "r²SCAN relaxation, in the large cell, 7 runs: 4 to 14 s each on one H100.", "PBE0 relaxation, in the main cell, 7 runs: 5 to 7 s each on one H100.", "PBE0 band edges, in the primitive cell (4 atoms): 6 s on 32 vCPUs (AMD EPYC)."]}